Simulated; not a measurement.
{"formula": "BaSnO3", "space_group": "Pm-3m", "property": "point defect", "of": {"defect": "Mn on Sn's site"}, "method": {"name": "r²SCAN supercell at one k-point, searched from several starting structures in PBEsol, corrected for its size, and set against HSE06's band edges", "program": "VASP 6.6.1, with our DFT code for the band edges and the permittivity, and pydefect 0.10.1 for the correction", "known_error": "Twenty-nine levels of Ti to Cu, nearly all in tetrahedral semiconductors, were 0.2 eV from measured ones on average, but both in gaps of over 3.5 eV were 0.8 too high; formation energies were 0.5 eV off for Schottky and Frenkel pairs, nearly all in halides, and a like calculation of neutral oxygen vacancies was 0.8 eV off."}, "notes": ["The remaining notes are on the crystal's structure and ground state.", "The gap of an oxide of Zn, Cd, In or tetravalent Sn in r²SCAN is often half the real one."], "caution": "Some of these results are doubtful; see the notes after them.", "values": {"host_band_gap_eV": 2.51, "stable_charges": [0], "further_charges_may_be_stable": true, "transition_levels": [], "formation_energy_with_fermi_level_at_valence_band_top_eV": {"0": 0.96, "-1": 3.58, "-2": 6.84}, "formation_energy_with_fermi_level_in_mid_gap_eV": 0.96, "growth_for_these_energies": {"favours_the_defect": "most", "chemical_potentials_from_elements_at_0_K_eV": {"Mn": -1.79, "Sn": -1.0}, "in_equilibrium_with": ["solid BaMnO₃ from the Materials Project"]}, "unpaired_electrons": {"0": 3}}, "structure": {"cell": {"a": 4.131}, "sites": [["Ba", "1a", 0, 0, 0], ["Sn", "1b", 0.5, 0.5, 0.5], ["O", "3c", 0, 0.5, 0.5]], "relaxed_in": "r²SCAN", "starting_structure": "a measured one from the Crystallography Open Database"}, "ground_state": {"method": "r²SCAN", "program": "our DFT code", "energy_above_hull_meV_per_atom": 0, "magnetic_order": "none"}, "notes_on_the_results": {"notes": ["Charges from +3 to −3 were calculated, in a supercell of 60 atoms whose images lie 10.1 Å apart. There, at one mean-value k-point, away from Γ, VASP relaxed 33 defect structures with PBEsol, and then, with r²SCAN, the best at each charge that the defect held. A relaxation stops, often at its first step in the second functional, once it is predicted to gain under 4 meV more in the first or 8 meV in the second, and that gain is counted. One that runs out of steps may have up to 50 meV left. The size correction (after Kumagai and Oba) uses a static permittivity of 18.3.", "Aligned by the mean electrostatic potential, HSE06's valence-band top lies 0.83 eV below r²SCAN's, and its conduction-band bottom 0.12 eV above r²SCAN's, whose gap is 1.56 eV with the supercell's settings. These values leave out spin–orbit coupling, which hardly changes the ground state's gap. Unless it is said below, a deep level stays put while those edges move, so its depth changes by that edge's shift.", "With r²SCAN, VASP also ran the states that are stable or nearly so in a larger supercell, of 130 atoms whose images lie 13.1 Å apart, but not every run there finished and came to rest. So they all keep the first cell's energies.", "No negative state was found to be stable in the gap (though the crossing (0/−1) lies only 0.11 eV inside the conduction band). It isn't clear whether one of its orbitals shifts with a band edge from r²SCAN to HSE06, which leaves its donor level (between 1.74 and 2.28 eV below the conduction-band bottom) unsettled.", "At a charge of +1, with four unpaired electrons and 72% of the atoms' spin on one Mn, it has 6 O at 1.96 Å, where Sn had 6 O at 2.07 Å. At a charge of 0, with three unpaired electrons and 95% of the atoms' spin on one Mn, it has 6 O at 1.97 Å, where Sn had 6 O at 2.07 Å.", "At a charge of +1 the defect can capture an electron from the conduction-band bottom, which frees 1.74 eV. Its luminescence isn't settled, since its level (+1/0) turns on whether one of its orbitals moves with a band edge, which is in doubt, so these numbers are only for information. The atoms then move, by 1.1 amu^½ Å in mass-weighted distance, and give 0.42 eV to phonons, so the emission peaks at 1.32 eV. Of that relaxation, 0.31 eV is the correction for the cell's size, mostly for the ions' polarisation beyond it. The motion and its forces are only those within the cell. By the forces that set off that motion, the phonons' mean energy is 54 meV, and so the Huang–Rhys factor is 7.8. That makes the band 0.36 eV wide at half its height in the cold, and 0.40 eV at 300 K. The two states' parabolas cross 1.0 eV up, which is the classical barrier to capture without light. Any error in HSE06's gap passes into these energies.", "Where Mn has a partly filled d or f shell, its levels are less sure, since r²SCAN misplaces such a shell. Not every starting structure settled in the search for a distortion that traps an electron at a charge of +3, so a lower state at a charge of +2 may have been missed.", "The energy at a charge of +1 turns on whether one of its orbitals shifts with a band edge from r²SCAN to HSE06, so neither that nor its levels are settled. Whether a charge more positive than 0 is stable isn't known, since that turns on an energy that this method can't give.", "These numbers aren't settled, and are only for information. With the Fermi level at the valence-band top, the formation energy came out at 0.27 eV at a charge of +3, 0.59 eV at +2 and 0.19 eV at +1. Counted from the valence-band top, the runs put the level (+1/0) at 0.77 eV.", "O₂ is taken as no richer than at 1000 K and 1 bar, and all else is at 0 K. Elemental Mn is taken as antiferromagnetic, body-centred cubic δ-Mn. That came out below α-Mn, the real form at room temperature, in the collinear magnetic orders that we calculated.", "Only the nearest neighbours are listed, so longer bonds may be left out. HSE06 often makes so wide a gap too narrow, by a few tenths of an eV or, in the widest, by over 2 eV, so levels may lie further from one edge or both than is given, and one just inside the true gap may be missed. The edges' error also passes into the formation energies of charged states, and of those with a shallow or localised carrier."]}, "run_times": {"this_property": ["Our DFT code, r²SCAN single point (5 atoms, 128 k-points): 4 s on 4 vCPUs (AMD EPYC).", "Our DFT code, HSE06 single point (5 atoms, 128 k-points): 8 s on 16 vCPUs (AMD EPYC).", "Our DFT code, r²SCAN single point with band energies (5 atoms, 256 k-points, bands at 4 k-points): 4 s on 4 vCPUs (AMD EPYC).", "Our DFT code, r²SCAN DFPT Γ-point phonons, permittivity and Born charges with their ground state (5 atoms, 256 k-points, further k-points of its own for the field's response): 19 s on 4 vCPUs (AMD EPYC).", "pydefect, finite-size charge corrections, 39 runs: 2 to 4 s each on 4 vCPUs, summing to 1.8 min.", "Its runs, timed or not, include those on the perfect crystal, and any on an element, but not those behind its hull of competing phases."]}}